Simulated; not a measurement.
{"formula": "BaZnSn", "space_group": "P-6m2", "property": "relaxed structure and formation energy", "method": {"name": "r²SCAN", "program": "dft", "known_error": "On alloys and other crystals with few anions or none in our tests, it missed measured formation enthalpies by 0.05 eV per atom and volumes by 1.5% on average. Its competing phases and elements may have used any of our builds. Put on one zero, their energies agreed within 0.13 meV per atom in nine of ten, but about one magnetic run in fifty ended in another state."}, "notes": ["A learned potential took the relaxation's first steps, and DFT finished it. No distortion of lower symmetry was looked for, except any that an order of spins or orbitals brings, so the crystal may be unstable against one.", "The values with spin–orbit coupling rest on a further run, with no atom moved. All the others leave it out.", "The hull is built from a list of measured and predicted phases of these elements, in the same method. Most of those were relaxed by a learned potential and then loosely by DFT, which in a few left the potential's cell as it was.", "The states at the Fermi level are averaged over about 0.1 eV.", "The formation energy is relative to bcc Ba, hcp Zn and grey Sn.", "r²SCAN puts grey tin, the reference for Sn, about 0.1 eV per atom too far below white tin, the metal (against the real difference in Mehl et al., arXiv:2010.07168). So a metal's formation energy can be about 0.1 eV too high for each Sn atom, as our fit to measured intermetallics also finds, with a wide scatter. That changes its energy above the hull only where elemental Sn is a competing phase."], "caution": "Some of these results are doubtful; see the notes after them.", "values": {"formation_energy_eV_per_atom": -0.623, "energy_above_hull_meV_per_atom": 13, "cohesive_energy_eV_per_atom": 2.88, "band_gap_eV": 0.0, "states_at_fermi_level_per_eV_per_atom": 0.29, "unenhanced_sommerfeld_coefficient_mJ_per_K2_per_mol_of_atoms": 0.69, "density_g_per_cm3": 5.61, "volume_Å3_per_atom": 31.69, "magnetic_order": "none", "formation_energy_with_spin_orbit_eV_per_atom": -0.625, "band_gap_with_spin_orbit_eV": 0.0, "states_at_fermi_level_with_spin_orbit_per_eV_per_atom": 0.29, "dimensions_of_bonding": 3, "is_polar": false, "nearest_neighbours_Å": {"Zn–Sn": 2.69, "Ba–Zn": 3.69}, "neighbours": {"Ba": "6 Zn at 3.69 Å and 6 Sn at 3.69 Å", "Zn": "3 Sn at 2.69 Å and 6 Ba at 3.69 Å", "Sn": "3 Zn at 2.69 Å and 6 Ba at 3.69 Å"}, "lowest_mixture_of_other_formulas": [{"formula": "BaSn", "space_group": "Cmcm", "share_of_atoms": 0.489, "formation_energy_eV_per_atom": -0.846, "structure_is_from": "the Materials Project"}, {"formula": "BaZn13", "space_group": "Fm-3c", "share_of_atoms": 0.311, "formation_energy_eV_per_atom": -0.216, "structure_is_from": "the Materials Project"}, {"formula": "Ba3Zn2Sn4", "space_group": "C2/m", "share_of_atoms": 0.2, "formation_energy_eV_per_atom": -0.663, "structure_is_from": "OQMD"}], "energy_above_that_mixture_meV_per_atom": -10}, "measured": ["Measured on BaZnSn (P63/mmc): volume 31.37 Å³/atom (diffraction)."], "structure": {"cell": {"a": 4.656, "c": 5.064}, "sites": [["Ba", "1a", 0, 0, 0], ["Zn", "1d", "1/3", "2/3", 0.5], ["Sn", "1f", "2/3", "1/3", 0.5]], "relaxed_in": "r²SCAN", "before_relaxation": {"source": "a calculated one from the Alexandria database", "space_group": "P-6m2", "cell": {"a": 4.695, "c": 5.071}, "sites": [["Ba", "1a", 0, 0, 0], ["Zn", "1d", "1/3", "2/3", 0.5], ["Sn", "1f", "2/3", "1/3", 0.5]]}}, "notes_on_the_results": {"notes": ["The crystal lies 13 meV per atom above another structure of this formula, a measured one (COD 1527804) in space group P6_3/mmc. That structure has a formation energy of −0.636 eV per atom and 31.7 Å³ per atom, and is listed with 6 atoms in its primitive cell. On its own mesh of k-points, that structure's gap is zero in r²SCAN.", "No lower state came from starting with parallel spins.", "It has no gap, as the valence and conduction bands overlap, by at least 0.49 eV.", "With spin–orbit coupling it has no gap, as the valence and conduction bands overlap by at least 0.64 eV. Without it there is none, as they overlap by at least 0.49 eV. The two overlaps come from different k-points, so a change in them needn't all be the coupling's."]}, "run_times": {"relaxation_and_ground_state": ["The learned potential PET-MAD, first guess at the structure, which DFT may not use (3 atoms): 10 s on 4 vCPUs (Intel Xeon).", "r²SCAN single point, 4 runs (3 atoms): from 9 s (448 k-points, light settings) to 18 s (448 k-points, spin-polarised, light settings) on 4 vCPUs (Intel Xeon), summing to 53 s.", "r²SCAN relaxation (3 atoms, 8×8×8 k-mesh, 3 steps): 17 s on 4 vCPUs (Intel Xeon).", "r²SCAN relaxation (3 atoms, 2,548 k-points, 4 steps): 7 s on 16 vCPUs (AMD EPYC).", "r²SCAN single point with band energies, 3 runs (3 atoms, 648 k-points): from 16 s (bands at 8 k-points) to 35 s (bands at 580 k-points) on 4 vCPUs (Intel Xeon), summing to 77 s.", "r²SCAN single point with density of states (3 atoms, 1,764 k-points): 34 s on 4 vCPUs (Intel Xeon).", "r²SCAN+SOC single point with density of states (3 atoms, 1,764 k-points): 27 s on 16 vCPUs (Intel Xeon).", "r²SCAN+SOC single point with band energies (3 atoms, 1,764 k-points, bands at 10 k-points): 6 s on 16 vCPUs (AMD EPYC).", "Together these used 23 vCPU-minutes."]}}